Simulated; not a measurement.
{"formula": "CdS", "space_group": "F-43m", "property": "a dopant's or impurity's charge states, levels and formation energy", "of": {"defect": "interstitial Mg"}, "series": ["Guests between the atoms in CdS (F-43m)", "Mg between the atoms in different crystals"], "results": {"r²SCAN": {"method": {"name": "r²SCAN supercell at one k-point, searched from several starting structures in PBEsol, corrected for its size, and set against HSE06's band edges, with the energies of the states that are stable or nearly so from a larger supercell of 128 atoms", "program": "VASP 6.6.1 for the supercells and the alignment of the band edges, and our DFT code for the host's permittivities, gap in HSE06 and competing phases, with our own scripts for the search, the relaxations and the size correction", "known_error": "As it's run here, against 10 measured levels of interstitials (all in Si or Ge), this method was 0.08 eV off on average, or 7% of the gap (18% at worst), where guessing mid-gap is 27% off. Any that it didn't find in the gap (2) count as at its edge. That passed our mark. The tests of the method as it's run here weren't blind: the calculation, and our rules for which values count, were refined after results on those cases had been seen, though nothing was fitted to them. Formation energies were checked only for 8 interstitial 3d metals in Si, and were 0.43 eV (16%) from measured ones on average, and mostly too low.", "formation_energies": "They are VASP's, all lowered by 0.04 eV, which is our DFT code's difference from it on single points at a charge of +2, each with its own elements. That is because VASP's PAW files here are lighter."}, "values": {"host_band_gap_in_HSE06_eV": 2.11, "stable_charges": [2, 1, 0], "further_charges_may_be_stable": true, "transition_levels": [{"charges": "+2/+1", "rests_on": "a hydrogen-like model with r²SCAN's band mass", "above_valence_band_eV": 2.0, "below_conduction_band_eV": 0.11, "kind": "shallow donor"}, {"charges": "+1/0", "rests_on": "a hydrogen-like model with r²SCAN's band mass", "above_valence_band_eV": 2.08, "below_conduction_band_eV": 0.03, "kind": "shallow donor"}], "formation_energy_with_fermi_level_at_valence_band_top_eV": {"+2": -1.87, "+1": 0.13, "0": 2.21}, "formation_energy_with_fermi_level_in_mid_gap_eV": 0.24, "growth_for_these_energies": {"favours_the_defect": "most", "chemical_potentials_from_elements_at_0_K_eV": {"Mg": -1.74}, "in_equilibrium_with": ["elemental Cd", "solid MgS from the Materials Project"]}}, "bader_charges": {"method": "Bader's partition of r²SCAN's density in our DFT code, on VASP's structures and spins, in units of e. They are usually much smaller than formal charges.", "by_the_cell's_charge": {"+2": {"guest": 1.68, "nearest_neighbours": [{"element": "S", "count": 4, "mean_charge": -1.13, "in_the_perfect_crystal": -0.94}]}}}, "second_code": {"method": "Our DFT code repeated the stable states in r²SCAN as single points on VASP's structures and spins, with its own PAW files and its own energies of the elements. It then searched each for a lower electronic state, with the spin free and the atoms held. The structures, the band edges, any change in a larger supercell and any hydrogen-like estimate are taken from the first calculation, so those aren't checked.", "formation_energy_from_the_elements_in_mid_gap": {"VASP_eV": -1.46, "dft_eV": -1.5, "difference_as_percent": -2.6}, "search_by_charge": {"+2": "It found no state more than 0.05 eV lower."}}}, "HSE06": {"method": {"name": "HSE06 supercell at one k-point, with the atoms relaxed from where r²SCAN left them after a search in PBEsol, and corrected for its size, with r²SCAN's changes of energy in a larger supercell of 128 atoms", "program": "Our DFT code, after the semilocal runs in VASP 6.6.1, with our own scripts for the search, the relaxations and the size correction", "known_error": "As it's run here, against 9 measured levels of interstitials (all in Si or Ge), this method was 0.13 eV off on average, or 12% of the gap (28% at worst), where guessing mid-gap is 26% off. Any that it didn't find in the gap (2) count as at its edge. That missed our pass mark, since it lacked over a fifth of the levels. It gave no value for 1 more. The tests of the method as it's run here weren't blind: the calculation, and our rules for which values count, were refined after results on those cases had been seen, though nothing was fitted to them."}, "values": {"host_band_gap_eV": 2.11, "stable_charges": [2, 1, 0], "further_charges_may_be_stable": true, "transition_levels": [{"charges": "+2/+1", "rests_on": "a hydrogen-like model with r²SCAN's band mass", "above_valence_band_eV": 2.0, "below_conduction_band_eV": 0.11, "kind": "shallow donor"}, {"charges": "+1/0", "rests_on": "a hydrogen-like model with r²SCAN's band mass", "above_valence_band_eV": 2.08, "below_conduction_band_eV": 0.03, "kind": "shallow donor"}]}}, "DD-RSH-CAM": {"method": {"name": "DD-RSH-CAM supercell at one k-point, with the atoms relaxed from where r²SCAN left them after a search in PBEsol, and corrected for its size, with r²SCAN's changes of energy in a larger supercell of 128 atoms", "program": "Our DFT code, after the semilocal runs in VASP 6.6.1, with our own scripts for the search, the relaxations and the size correction", "known_error": "As it's run here, against 9 measured levels of interstitials (all in Si or Ge), this method was 0.23 eV off on average, or 20% of the gap (54% at worst), and mostly too high, where guessing mid-gap is 26% off. Any that it didn't find in the gap (2) count as at its edge. That missed our pass mark, since it lacked over a fifth of the levels. It gave no value for 1 more. The tests of the method as it's run here weren't blind: the calculation, and our rules for which values count, were refined after results on those cases had been seen, though nothing was fitted to them."}, "values": {"host_band_gap_eV": 2.68, "stable_charges": [2, 1, 0], "further_charges_may_be_stable": true, "transition_levels": [{"charges": "+2/+1", "rests_on": "a hydrogen-like model with r²SCAN's band mass", "above_valence_band_eV": 2.57, "below_conduction_band_eV": 0.11, "kind": "shallow donor"}, {"charges": "+1/0", "rests_on": "a hydrogen-like model with r²SCAN's band mass", "above_valence_band_eV": 2.65, "below_conduction_band_eV": 0.03, "kind": "shallow donor"}]}}}, "agreement": "The functionals r²SCAN, HSE06 and DD-RSH-CAM agree that this defect can turn positive (a donor level), and that it is stable at a charge of +2, +1 and 0. A level counts here however deep it is, and needn't dope the crystal. Further charges may be stable in each. Of the levels that can be compared, (+2/+1) differs most: r²SCAN, HSE06 and DD-RSH-CAM make it shallow by the same hydrogen-like model, and differ by 1% of the gap. These results aren't independent: the hybrids start from r²SCAN's structures and spins, or from each other's, and try no other charge, and r²SCAN takes HSE06's band edges.", "formation_energy_from_the_elements_in_mid_gap": {"about": "The guest comes from its element at 0 K, and any atom that it replaces returns to its own, so no compound limits their chemical potentials. The Fermi level is in the middle of HSE06's gap, and each method has its own lowest charge there. The elements have r²SCAN's structures and magnetic orders in each method, but for weak moments and moves worth under 0.05 eV, and any change that r²SCAN found in a larger supercell is added in each. Unless it's noted otherwise, the r²SCAN and rev-vdW-DF2 values are VASP's, shifted by our DFT code's difference from it on single points in r²SCAN. The HSE06 value comes from the same code and supercells as its levels, with no dispersion forces. The rev-vdW-DF2 value comes from single points in VASP on r²SCAN's structures and spins, at each charge within 0.5 eV of the lowest in r²SCAN. HSE06's and rev-vdW-DF2's formation energies haven't been checked against measurements.", "r²SCAN": {"program": "VASP, shifted towards our DFT code", "charge": 2, "energy_eV": -1.5}, "HSE06": {"program": "our DFT code", "charge": 2, "energy_eV": -1.43, "by_charge_with_fermi_level_at_valence_band_top_eV": {"+2": -3.53}}, "rev-vdW-DF2": {"program": "VASP, shifted towards our DFT code", "charge": 2, "energy_eV": -1.34}, "agreement": {"on_the_sign": "they agree", "spread_eV": 0.16, "spread_as_percent_of_the_mean_size": 11}}, "explaining_quantities": {"about": "These are for the first supercell, and the charges that came out stable, except those whose energy is only an estimate. Each functional relaxes from the last one's structure, and stops once it's predicted to gain under 8 meV more (16 in r²SCAN, after its first step), so distances may be a few hundredths of an Å off its own minimum, or still the last one's. One k-point can split bonds that should be equal, by as much as 6% for a soft centre in a narrow gap, and so a splitting of that size doesn't show a real distortion. A guest's move off its site may be false too. Orbitals are Kohn–Sham ones at the supercell's one k-point, which misses the band edges, and count from that functional's own valence-band top with no correction for the cell's charge, so they aren't transition levels. The nearest atoms needn't all be bonded.", "host_band_edges_on_r²SCAN's_structure_with_the_mean_potentials_aligned": {"r²SCAN": {"valence_band_top_eV": 0.0, "conduction_band_bottom_eV": 1.53}, "HSE06": {"valence_band_top_eV": -0.39, "conduction_band_bottom_eV": 1.72}}, "host_static_permittivity_in_r²SCAN_principal_values": [9.1, 9.1, 9.1], "r²SCAN": {"moments_and_shares": "within VASP's atomic spheres", "by_charge": {"+2": {"nearest_atoms_Å": {"S": [2.44, 2.44, 2.44, 2.44]}, "largest_move_of_a_host_atom_Å": 0.22, "the_cell's_moment_μB": 0, "highest_filled_orbital": {"eV": -0.16, "percent_on_the_guest": 0}, "lowest_empty_orbital": {"eV": 2.27, "percent_on_the_guest": 1}}}}, "HSE06": {"moments_and_shares": "Hirshfeld's and Voronoi's, in our DFT code", "by_charge": {"+2": {"no_atom_moved_in_this_functional": true, "nearest_atoms_Å": {"S": [2.44, 2.44, 2.44, 2.44]}, "largest_move_of_a_host_atom_Å": 0.22, "the_cell's_moment_μB": 0, "highest_filled_orbital": {"eV": -0.18, "percent_on_the_guest": 0}, "lowest_empty_orbital": {"eV": 2.88, "percent_on_the_guest": 2}}}}, "DD-RSH-CAM": {"moments_and_shares": "Hirshfeld's and Voronoi's, in our DFT code", "by_charge": {"+2": {"no_atom_moved_in_this_functional": true, "nearest_atoms_Å": {"S": [2.44, 2.44, 2.44, 2.44]}, "largest_move_of_a_host_atom_Å": 0.22, "the_cell's_moment_μB": 0, "highest_filled_orbital": {"eV": -0.2, "percent_on_the_guest": 0}, "lowest_empty_orbital": {"eV": 3.49, "percent_on_the_guest": 2}}}}}, "structure": {"host": {"relaxed_in": "r²SCAN", "relaxed_by": "our DFT code", "cell": {"a": 5.878}, "sites": [["Cd", "4a", 0, 0, 0], ["S", "4c", 0.25, 0.25, 0.25]], "starting_structure": "a measured one from the Crystallography Open Database"}, "defect_in_r²SCAN": {"supercell_vectors_Å": [[-8.816, 0.0, 8.816], [0.0, 8.816, 8.816], [-8.816, 8.816, 0.0]], "the_16_nearest_atoms_from_the_guest_by_charge_Å": {"+2": [["S", -1.41, 1.4, 1.41], ["S", 1.41, 1.4, -1.41], ["S", -1.41, -1.42, -1.41], ["S", 1.41, -1.42, 1.41], ["Cd", 0.0, -3.15, -0.01], ["Cd", 0.01, 0.01, -3.15], ["Cd", 0.0, 3.16, 0.01], ["Cd", 3.16, 0.01, -0.01], ["Cd", -3.16, 0.0, 0.01], ["Cd", -0.01, 0.0, 3.16], ["S", -1.5, 4.42, -1.5], ["S", 1.5, 4.42, 1.51], ["S", -4.44, 1.48, -1.5], ["S", 1.5, -1.51, -4.43], ["S", -1.5, 1.49, -4.44], ["S", 4.43, -1.51, -1.5]]}}}, "notes": {"on all the methods": ["Charges from +2 to 0 were calculated, in a supercell of 54 atoms whose images lie 12.5 Å apart. There, at one mean-value k-point, away from Γ, VASP relaxed 20 defect structures with PBEsol, and then, with r²SCAN, the best at each charge that the defect held. A relaxation stops, often at its first step in the second functional, once it is predicted to gain under 4 meV more in the first or 8 meV in the second (16 after its first step), and that gain is counted. One that runs out of steps may have up to 50 meV left. The size correction (after Kumagai and Oba) uses a static permittivity of 9.1. Of the structures in PBEsol, 12 began from random places, at a charge of +2. Where PBEsol left other forms near the best there, the lowest few were relaxed in r²SCAN too. That stage found no clearly lower state that is counted.", "At a charge of +2, it has 4 S at 2.44 Å.", "No run was made at a negative charge, since the search stops where PBEsol shows no level of the defect's own for more electrons, so such a state isn't ruled out.", "Only its likeliest places and some random ones were calculated, so a lower one may have been missed.", "A guest that takes a host atom's site, and leaves that atom between the others, can count as this defect too, but the search often misses such forms. The values aren't compared with those of the two as separate defects, which may cost less.", "Only the nearest neighbours are listed, so longer bonds may be left out.", "Every value leaves out spin–orbit coupling, which in r²SCAN narrows the host's gap by 0.02 eV (1%).", "The host was relaxed with its symmetry kept. On a coarser k-mesh that both codes took, VASP's gap with the supercell's PAW files differs from our DFT code's in HSE06 by −0.006 eV (−0.3%), and in DD-RSH-CAM by +0.008 eV (+0.3%).", "DD-RSH-CAM's share of exact exchange comes from the electronic permittivity in r²SCAN, and wasn't made self-consistent. Fitted to the screening in the random-phase approximation on r²SCAN's bands, its inverse range is 1.23 Å⁻¹.", "The search can still miss a lower structure. In 91 settled defects of a random sample, twelve further random starting structures at each charge that they held lowered the least energy at some Fermi level by over 0.1 eV in 11, in r²SCAN's first supercell. The median of those falls was 0.4 eV (17% of the gap), and the largest 1.9 eV. Counting unstable charges too, 27 of 424 states fell by over 0.1 eV. This record's values include no such further random structures.", "To scale any error here, 0.1 eV is 4.7% of this crystal's gap in HSE06. The tests and other runs of ours that the methods' notes cite mostly used earlier builds of the programs."], "on r²SCAN": ["Aligned by the mean electrostatic potential, HSE06's valence-band top lies 0.39 eV below r²SCAN's, and its conduction-band bottom 0.19 eV above r²SCAN's, whose gap is 1.53 eV with the supercell's settings. Unless it is said below, a deep level stays put while those edges move, so its depth changes by that edge's shift.", "With r²SCAN, VASP also relaxed the states that are stable or nearly so in a larger supercell, of 128 atoms whose images lie 16.6 Å apart, and corrected them likewise. That changed their energies by −0.07 eV at +2. The results include those changes, while the structures are the first cell's. Any other charge takes the change of the nearest one that was repeated. Counting from the valence-band top, the first cell alone gave (+2/+1) shallow, about 0.11 eV from the conduction-band bottom by a hydrogen-like model; (+1/0) shallow, about 0.027 eV from the conduction-band bottom by a hydrogen-like model.", "The level (+2/+1) is shallow: no deeper state of its electron was found by a search that began in PBEsol, and a hydrogen-like model with a calculated band mass of 0.17 free-electron masses binds it by roughly 0.11 eV. The level (+1/0) is shallow: no deeper state of its electron was found by a search that began in PBEsol, and a hydrogen-like model with a calculated band mass of 0.17 free-electron masses binds it by roughly 0.027 eV.", "From its element at 0 K, whatever else that would form, it costs 1.74 eV less.", "With the Fermi level less than 0.93 eV above the valence-band top its energy is below zero, so it would form until it had pushed the Fermi level back.", "The chemical potentials rest on energies at 0 K in r²SCAN, by our DFT code, of the elements, the host and any competing phases, each relaxed within its symmetry and searched for lower magnetic states in small cells. Those phases were picked from lists of known and predicted crystals by earlier calculations and learned potentials' estimates, so one may have been missed. Unmeasured cells that seem to be only the host with a little of the guest weren't counted."], "on HSE06": ["Our DFT code then relaxed the perfect cell and two of the defect's structures in HSE06, on the same lattice. The perfect cell's atoms hardly moved. The valence-band top is the perfect cell's highest level, moved by HSE06's step from its k-point to the true top, and the gap of 2.1 eV is HSE06's by our DFT code.", "At each structure's end our DFT code searched for a lower electronic state, with the net spin free. The atoms were held in that search, so it can miss a state that is lower only once they have moved. For the states that count it found none more than 0.03 eV lower.", "With r²SCAN, VASP also relaxed the states that are stable or nearly so in a larger supercell, of 128 atoms whose images lie 16.6 Å apart, and corrected them likewise. That changed their energies by −0.07 eV at +2. HSE06 wasn't run in that cell, and its energies at those charges are given the same changes. Any other charge takes the change of the nearest one that was repeated.", "As the Fermi level rises through the gap, the defect's charge goes from +2 to +1, then 0. (+2/+1) is shallow: no deeper state of its electron was found, and a hydrogen-like model with a calculated band mass of 0.17 free-electron masses binds it by roughly 0.11 eV. (+1/0) is shallow: no deeper state of its electron was found, and a hydrogen-like model with a calculated band mass of 0.17 free-electron masses binds it by roughly 0.027 eV. No negative state was found to be stable in the gap.", "Counting from the valence-band top, the study from r²SCAN's energies, in the same gap, has (+2/+1) shallow, about 0.11 eV from the conduction-band bottom by a hydrogen-like model; (+1/0) shallow, about 0.027 eV from the conduction-band bottom by a hydrogen-like model.", "In HSE06 some of the charge is in a band at a charge of +1, so that state is left out.", "The defect's own relaxation in HSE06 gained 0.00 eV at +2.", "These further numbers aren't settled. A state at a charge of +1 isn't counted, since some of the charge is in a band. If it is counted, then by HSE06's own states, at +2 and +1, (+2/+1) lies 0.26 eV inside the conduction band. The energy of so spread an electron depends on the cell. At its one k-point, the perfect crystal's lowest empty level lies 0.92 eV above the conduction-band bottom, and the electron gains up to 0.10 eV by exchange with itself.", "A shallow level's depth isn't the hybrid's own, since the model takes the mass and permittivity that the study in r²SCAN used."], "on DD-RSH-CAM": ["Our DFT code then relaxed the perfect cell and two of the defect's structures in DD-RSH-CAM, on the same lattice. The perfect cell's atoms hardly moved. The valence-band top is the perfect cell's highest level, moved by DD-RSH-CAM's step from its k-point to the true top, and the gap of 2.7 eV is DD-RSH-CAM's by our DFT code. DD-RSH-CAM's share of exact exchange falls from 100% at short range to 18% at long range, which is the inverse of the crystal's electronic permittivity, and is half way between at 0.4 Å.", "At each structure's end our DFT code searched for a lower electronic state, with the net spin free. The atoms were held in that search, so it can miss a state that is lower only once they have moved. For the states that count it found none more than 0.03 eV lower.", "With r²SCAN, VASP also relaxed the states that are stable or nearly so in a larger supercell, of 128 atoms whose images lie 16.6 Å apart, and corrected them likewise. That changed their energies by −0.07 eV at +2. DD-RSH-CAM wasn't run in that cell, and its energies at those charges are given the same changes. Any other charge takes the change of the nearest one that was repeated.", "As the Fermi level rises through the gap, the defect's charge goes from +2 to +1, then 0. (+2/+1) is shallow: no deeper state of its electron was found, and a hydrogen-like model with a calculated band mass of 0.17 free-electron masses binds it by roughly 0.11 eV. (+1/0) is shallow: no deeper state of its electron was found, and a hydrogen-like model with a calculated band mass of 0.17 free-electron masses binds it by roughly 0.027 eV. No negative state was found to be stable in the gap.", "Counting from the valence-band top, the study from r²SCAN's energies, in HSE06's gap of 2.1 eV, has (+2/+1) shallow, about 0.11 eV from the conduction-band bottom by a hydrogen-like model; (+1/0) shallow, about 0.027 eV from the conduction-band bottom by a hydrogen-like model.", "In DD-RSH-CAM some of the charge is in a band at a charge of +1, so that state is left out.", "The defect's own relaxation in DD-RSH-CAM gained 0.00 eV at +2.", "These further numbers aren't settled. A state at a charge of +1 isn't counted, since some of the charge is in a band. If it is counted, then by DD-RSH-CAM's own states, at +2 and +1, (+2/+1) lies 0.08 eV inside the conduction band. The energy of so spread an electron depends on the cell. At its one k-point, the perfect crystal's lowest empty level lies 0.96 eV above the conduction-band bottom, and the electron gains up to 0.29 eV by exchange with itself.", "A shallow level's depth isn't the hybrid's own, since the model takes the mass and permittivity that the study in r²SCAN used."]}, "run_times": ["HSE06 single point, with a search for lower states, in our DFT code (54 atoms): 286 s on 8 vCPUs (Intel Xeon).", "HSE06 relaxation, with a search for lower states, in our DFT code, 3 runs (54 to 55 atoms): 79 to 510 s each on 8 vCPUs (AMD EPYC).", "HSE06 band edges of the host in our DFT code (2 atoms): 5 s on 16 vCPUs (AMD EPYC).", "DD-RSH-CAM single point, with a search for lower states, in our DFT code (54 atoms): 252 s on 8 vCPUs (AMD EPYC).", "DD-RSH-CAM relaxation, with a search for lower states, in our DFT code, 3 runs (54 to 55 atoms): 169 to 638 s each on 8 vCPUs (Intel Xeon).", "DD-RSH-CAM band edges of the host in our DFT code (2 atoms): 7 s on 16 vCPUs (AMD EPYC).", "HSE06 single point of a reference in our DFT code (2 atoms): 17 s on 8 vCPUs (AMD EPYC).", "r²SCAN single point, with a search for lower states, in our DFT code, 2 runs (54 to 55 atoms): 47 to 64 s each on 8 vCPUs (AMD EPYC).", "r²SCAN single point of a reference in our DFT code (2 atoms): 4 s on 8 vCPUs (AMD EPYC)."]}